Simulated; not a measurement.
{"formula": "CrTi2F9", "space_group": "C2", "property": "effective masses", "method": {"name": "r²SCAN+U without spin–orbit coupling or phonons, as the bare bands' conductivity masses, averaged over each edge's carriers at 300 K", "program": "The DFT code and BoltzTraP2 26.3.1"}, "notes": ["A carrier's mass is the harmonic mean over directions.", "The distance to the next band is the least at one k-point, among the states within 0.1 eV of the edge.", "A density-of-states mass is that of one band with both spins which would hold as many carriers.", "The moments are held in their order, which a real crystal may have lost at 300 K. Another order, even of nearly the same energy, can halve or double a heavy mass.", "Values are capped at 50 mₑ. A heavier mass is only rough, and the interpolation's noise can make it far too light.", "These masses can depend strongly on the U, and with the same U two codes differed by a quarter in one of our tests. Real carriers in such a crystal may hop as small polarons, which are left out.", "Coordinates of k are in the reciprocal axes of the conventional cell.", "The remaining notes are on the crystal's structure and ground state.", "In our tests on five chlorides and bromides, the gap in r²SCAN with a U was up to 1.5 eV too narrow. We have tested no fluoride, whose gap may be several eV too narrow.", "r²SCAN+U can choose the wrong magnetic order, or give one to a crystal that really has none.", "With a U, an order of the d orbitals can distort a crystal far more than it really does."], "caution": "Some of these results are doubtful; see the notes after them.", "values": {"electron_mass_mₑ": 2.1, "electron_masses_by_direction_mₑ": {"along b": 1.4, "at 35° from the normal to the ab plane": 1.5, "at 35° from a": "over 50"}, "electron_density_of_states_mass_mₑ": 3.2, "effective_density_of_conduction_states_at_300_K_per_cm3": 1.4e+20, "conduction_bottom_at": "Γ", "distance_to_the_next_conduction_band_of_its_spin_eV": 0.13, "distance_to_the_conduction_bottom_of_the_other_spin_eV": 0.06, "hole_mass_mₑ": 11, "hole_masses_by_direction_mₑ": {"along a": 4.8, "along b": 14, "along c": "over 50"}, "hole_density_of_states_mass_mₑ": 13, "effective_density_of_valence_states_at_300_K_per_cm3": 1.2e+21, "valence_top_at": "zone-boundary point k = (1, 0, 0)", "distance_to_the_next_valence_band_of_its_spin_eV": 0.02, "distance_to_the_valence_top_of_the_other_spin_eV": 2.3}, "structure": {"cell": {"a": 9.56, "b": 5.506, "c": 6.759, "beta": 90.37}, "sites": [["Cr", "2a", 0, 0, 0], ["Ti", "4c", 0.1666, 0.5024, 0.3289], ["F", "2b", 0, 0.5088, 0.5], ["F", "4c", 0.0829, 0.2409, 0.1624], ["F", "4c", 0.0842, 0.7491, 0.1613], ["F", "4c", 0.1611, 0.997, 0.8375], ["F", "4c", 0.2499, 0.2683, 0.502]], "relaxed_in": "r²SCAN+U (U = 1 eV on Cr and 1.4 eV on Ti)", "starting_structure": "a calculated one, made by putting other elements into a structure from the Materials Project or the Crystallography Open Database and relaxing it with the learned potential PET-OMat"}, "ground_state": {"method": "r²SCAN+U", "program": "dft", "energy_above_hull_meV_per_atom": 13, "magnetic_order": "ferrimagnetic"}, "notes_on_the_results": {"notes": ["Electrons, whose edge lies at Γ: 1.38 mₑ along b, 1.49 at 35° from the normal to the ab plane and 200 at 35° from a, with a harmonic mean of 2.14. Their density-of-states mass, that of one band with both spins which would hold as many carriers as all their valleys do, is 3.18 mₑ. At the edge's own wavevector, the next band of its spin lies 0.54 eV higher. Among the states within 0.1 eV of the edge, that vertical distance falls to about 0.13 eV. The other spin's edge lies about 0.06 eV higher.", "Holes, whose edge lies at the zone-boundary point k = (1, 0, 0): 4.82 mₑ along a, 13.9 along b and 200 along c, with a harmonic mean of 10.5. Their density-of-states mass, that of one band with both spins which would hold as many carriers as all their valleys do, is 13.1 mₑ. At the edge's own wavevector, the next band of its spin lies 0.04 eV lower. Among the states within 0.1 eV of the edge, that vertical distance falls to about 0.02 eV. The other spin's edge lies about 2.30 eV lower.", "The gap of these bands, 1.44 eV, is well under HSE06's, 2.68, but HSE06 can overstate the gaps of such compounds, so either may be the nearer.", "The remaining notes are on the crystal's structure and ground state.", "The crystal's relaxation began in space group P-3m1 with 12 atoms in the primitive cell, and didn't keep that symmetry."], "on_the_method": {"known_error": "We have no test on magnets or on bands as narrow as its holes', whose masses depend strongly on the functional and the U, and whose real carriers often hop as small polarons."}}, "run_times": {"this_property": ["r²SCAN+U single point with band energies, 5 runs (12 atoms, 240 k-points, spin-polarised): from 17 s (bands at 86 k-points) to 39 s (bands at 320 k-points) on 16 vCPUs (AMD EPYC), summing to 2.6 min.", "BoltzTraP2, band interpolation and Boltzmann transport (12 atoms, 7 bands, 599 irreducible k-points): 7 s on 4 vCPUs (AMD EPYC).", "Together these used 42 vCPU-minutes."]}}